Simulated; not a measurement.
{"material": "amorphous Hf₈₁Ba₁₉ oxide", "family": "amorphous high-κ oxides", "design": {"base": "Hf", "second": "Ba", "second_percent": 19, "third": null, "third_percent": 0, "fourth": null, "fourth_percent": 0, "nitrogen": 0}, "nominal_atomic_percent": {"Ba": 6.76, "Hf": 28.83, "O": 64.41}, "method": "One cell of this glass, which learned potentials quenched from the melt and DFT then relaxed. One cell's values scatter about the glass's. Springs kept the hot anions from pairing. So fast a quench leaves more disorder than a real glass has, and the composition may really crystallise or unmix. VASP then calculated the cells in r²SCAN+rVV10 at one k-point, without spin. A cell counts as relaxed if no force is over 0.15 eV/Å. A learned potential proposes how the ions follow a strain or a field, and directions in which it slides are pinned. That can leave one cell's modulus a fifth too high. The moduli are Voigt's averages, an upper bound. Neighbours are counted within 1.32 times the cation's usual distance to its three nearest anions, and their means are over the cations. The mean bond length averages each kind of bond's median. The formation energy is from the elements' crystals and molecules, whose runs had their own cutoff and k-meshes, with no correction. The electrons' responses are plain r²SCAN's. The spectrum is of independent electrons on a finer mesh, with the empty bands raised by HSE06's shift. Tauc's line is fitted where α is 30,000 to 200,000 per cm, and no gap is given where it ends well below the cells' lowest transitions. The index is at 633 nm, from ε∞ in a finite field, with that spectrum's dispersion.", "check_against_measurements": {"summary": "Against measurements on dense films and bulk glasses of oxides and oxynitrides, this method's mean error, and its root-mean-square error in a change, were: density 1% low and 5% (45 cases); Young's modulus 18% low and 21% (29 cases); index 1% high and 3% (34 cases); dielectric constant κ 3% low and 37% (76 cases); Tauc gap 13% low and 23% (31 cases, and 1 with no value). Over amorphous materials of all sorts, they were 1% high and 2% for 50 bond lengths, and 1% high and 13% for 53 coordination numbers. No formation energy or thermal conductivity was compared.", "properties": {"density": {"bar": "met", "least_change_taken_as_resolved": "12%"}, "Young's modulus": {"bar": "missed, with an error in a change of 21% (23% among films), against a bar of 11% and 64% for predicting no change", "least_change_taken_as_resolved": "26%"}, "refractive index": {"bar": "missed, with an error in a change of 4.1% among films, against a bar of 3.5% and 19% for predicting no change", "least_change_taken_as_resolved": "7%"}, "dielectric constant κ": {"bar": "missed, with an error in a change of 37% (45% among films), against a bar of 15% and 90% for predicting no change", "least_change_taken_as_resolved": "57%"}, "Tauc gap": {"bar": "missed, with an error in a change of 23%, against a bar of 9% and 39% for predicting no change", "least_change_taken_as_resolved": "26%"}, "mean bond length": {"bar": "missed, with an error in a change of 2.7% among films, against a bar of 2% and 22% for predicting no change", "least_change_taken_as_resolved": "4%"}, "mean coordination number": {"bar": "missed, with an error in a change of 13% (15% among films), against a bar of 10% and 69% for predicting no change", "least_change_taken_as_resolved": "17%"}}}, "atoms_in_the_cell": {"Ba": 7, "Hf": 29, "O": 65}, "density_g_per_cm3": 8.474, "youngs_modulus_gpa": 109.643, "mean_coordination": 6.694, "mean_bond_length_angstrom": 2.29, "formation_energy_ev_per_atom": -3.66, "bulk_modulus_gpa": 98.309, "shear_modulus_gpa": 41.717, "failures": [], "structure_from_the_learned_potential": {"cubic_cell_side_angstrom": 11.23, "positions_angstrom": {"Ba": [[1.879, 10.729, 10.393], [8.906, 7.726, 9.121], [8.629, 9.572, 5.207], [4.743, 7.744, 3.928], [5.801, 9.933, 0.054], [5.236, 4.01, 4.602], [8.783, 0.723, 10.02]], "Hf": [[2.452, 5.602, 6.845], [1.599, 2.849, 5.064], [9.915, 7.124, 2.608], [9.228, 10.067, 1.431], [0.077, 0.155, 7.195], [10.044, 4.484, 0.237], [1.17, 6.083, 9.724], [3.363, 1.112, 2.578], [1.259, 6.3, 3.852], [7.348, 1.812, 2.542], [10.328, 5.155, 6.922], [5.606, 9.317, 7.505], [6.898, 5.272, 1.518], [4.409, 2.155, 10.487], [11.227, 1.472, 2.038], [8.314, 2.113, 5.899], [2.161, 4.098, 1.351], [3.063, 1.746, 7.496], [1.779, 7.763, 1.008], [9.786, 3.822, 3.554], [7.351, 4.101, 9.07], [5.671, 0.317, 4.919], [0.212, 8.122, 6.375], [2.952, 10.36, 5.866], [0.61, 9.728, 3.377], [6.084, 1.261, 8.148], [4.4, 6.784, 10.56], [0.547, 2.77, 9.224], [5.474, 6.195, 7.681]], "O": [[6.446, 3.375, 1.71], [3.943, 10.626, 4.046], [4.154, 0.763, 0.793], [3.243, 6.004, 8.711], [2.74, 2.9, 3.366], [1.928, 7.215, 5.538], [4.602, 2.667, 8.368], [10.523, 6.12, 10.472], [6.25, 1.884, 6.121], [6.578, 4.689, 7.216], [2.085, 8.255, 3.02], [2.702, 1.209, 5.445], [10.866, 8.082, 4.262], [5.79, 5.445, 9.554], [3.005, 3.6, 6.48], [3.866, 8.813, 6.602], [6.987, 10.646, 8.2], [9.795, 7.024, 6.452], [0.016, 3.769, 1.901], [1.014, 4.185, 10.74], [6.719, 7.686, 7.196], [7.614, 0.634, 4.361], [0.476, 6.375, 1.87], [9.659, 3.683, 5.776], [10.027, 2.958, 10.192], [6.443, 2.346, 10.018], [10.611, 0.214, 0.622], [4.263, 5.996, 6.085], [0.689, 4.514, 8.174], [2.72, 5.412, 2.931], [6.336, 5.867, 3.284], [7.626, 0.134, 1.457], [5.802, 6.733, 0.679], [8.541, 9.416, 10.948], [7.915, 3.177, 4.092], [9.026, 5.02, 8.324], [0.911, 2.138, 7.09], [2.565, 6.051, 0.155], [3.611, 8.446, 0.45], [2.117, 11.021, 7.655], [9.612, 0.663, 6.279], [0.956, 10.014, 5.455], [11.051, 8.804, 1.65], [4.603, 0.188, 6.819], [10.242, 10.918, 3.182], [4.727, 0.297, 9.48], [5.086, 8.133, 9.186], [1.055, 4.829, 5.415], [10.423, 5.688, 4.012], [1.167, 8.05, 10.361], [8.513, 8.524, 2.618], [2.419, 2.006, 9.495], [11.15, 2.327, 4.04], [7.926, 2.323, 7.945], [9.258, 2.385, 2.009], [8.057, 4.733, 10.911], [6.176, 9.69, 5.458], [11.131, 0.772, 9.045], [3.851, 3.659, 0.433], [1.619, 0.062, 2.69], [5.311, 1.495, 3.293], [1.775, 2.012, 1.183], [8.964, 5.384, 1.967], [10.614, 9.498, 7.563], [0.815, 6.834, 7.781]]}}, "structure_relaxed_by_dft": {"cubic_cell_side_angstrom": 11.204, "positions_angstrom": {"Ba": [[1.938, 10.679, 10.322], [8.896, 7.723, 9.075], [8.593, 9.516, 5.222], [4.719, 7.705, 3.886], [5.79, 9.894, 0.042], [5.251, 4.003, 4.637], [8.776, 0.709, 9.998]], "Hf": [[2.45, 5.587, 6.84], [1.583, 2.839, 5.07], [9.885, 7.099, 2.61], [9.202, 10.042, 1.435], [0.08, 0.147, 7.179], [10.024, 4.462, 0.244], [1.149, 6.059, 9.705], [3.353, 1.132, 2.57], [1.254, 6.294, 3.85], [7.32, 1.807, 2.532], [10.316, 5.162, 6.888], [5.577, 9.309, 7.492], [6.876, 5.249, 1.5], [4.408, 2.163, 10.469], [11.196, 1.46, 2.046], [8.308, 2.098, 5.879], [2.147, 4.097, 1.367], [3.078, 1.746, 7.486], [1.755, 7.755, 1.001], [9.755, 3.811, 3.547], [7.356, 4.089, 9.046], [5.661, 0.314, 4.896], [0.222, 8.113, 6.363], [2.953, 10.343, 5.831], [0.6, 9.711, 3.368], [6.084, 1.257, 8.125], [4.366, 6.746, 10.528], [0.546, 2.756, 9.202], [5.476, 6.192, 7.666]], "O": [[6.42, 3.353, 1.67], [3.941, 10.599, 4.01], [4.159, 0.771, 0.789], [3.225, 5.978, 8.707], [2.712, 2.923, 3.349], [1.927, 7.205, 5.533], [4.622, 2.675, 8.34], [10.483, 6.111, 10.462], [6.249, 1.869, 6.108], [6.581, 4.681, 7.195], [2.075, 8.249, 3.013], [2.744, 1.222, 5.421], [10.859, 8.055, 4.252], [5.784, 5.43, 9.536], [2.996, 3.598, 6.482], [3.833, 8.792, 6.603], [6.975, 10.61, 8.215], [9.77, 7.028, 6.429], [0.023, 3.754, 1.914], [0.989, 4.167, 10.727], [6.72, 7.683, 7.187], [7.594, 0.618, 4.336], [0.469, 6.353, 1.872], [9.641, 3.669, 5.765], [9.98, 2.961, 10.143], [6.441, 2.322, 9.993], [10.591, 0.202, 0.624], [4.258, 5.992, 6.073], [0.691, 4.492, 8.15], [2.738, 5.441, 2.922], [6.354, 5.838, 3.286], [7.6, 0.133, 1.442], [5.757, 6.712, 0.693], [8.511, 9.376, 10.932], [7.886, 3.155, 4.08], [9.022, 5.02, 8.298], [0.906, 2.124, 7.054], [2.533, 6.036, 0.167], [3.584, 8.432, 0.423], [2.122, 11.011, 7.623], [9.582, 0.635, 6.271], [0.948, 10.008, 5.445], [11.016, 8.781, 1.643], [4.608, 0.172, 6.799], [10.206, 10.899, 3.175], [4.67, 0.3, 9.432], [5.057, 8.1, 9.151], [1.055, 4.817, 5.401], [10.391, 5.671, 4.019], [1.149, 8.029, 10.316], [8.487, 8.509, 2.643], [2.432, 2.037, 9.47], [11.118, 2.315, 4.041], [7.923, 2.32, 7.919], [9.234, 2.384, 1.996], [8.037, 4.742, 10.889], [6.144, 9.655, 5.449], [11.126, 0.77, 9.033], [3.831, 3.68, 0.419], [1.61, 0.09, 2.733], [5.293, 1.52, 3.291], [1.779, 2.004, 1.179], [8.943, 5.353, 1.974], [10.597, 9.473, 7.573], [0.793, 6.796, 7.757]]}}, "run_times": ["melt and quench on the learned potential PET-MAD-S 1.6 (with VASP's single points, to correct its pressure), 6 runs (99 to 101 atoms): 4,856 to 14,527 s each on 4 vCPUs (AMD EPYC, Intel Xeon).", "r²SCAN+rVV10 relaxation in VASP, 6 runs (99 to 101 atoms): 347 to 1,986 s each on 16 vCPUs (AMD EPYC, Intel Xeon).", "r²SCAN response to a field in VASP, 4 runs (99 to 101 atoms): 1,092 to 2,416 s each on 16 vCPUs (AMD EPYC, Intel Xeon).", "r²SCAN+rVV10 force constants in VASP, 4 runs (99 to 101 atoms): 653 to 1,000 s each on 16 vCPUs (AMD EPYC).", "r²SCAN+rVV10 elastic constants in VASP, 6 runs (99 to 101 atoms): 1,037 to 1,641 s each on 16 vCPUs (AMD EPYC, Intel Xeon).", "HSE06 levels in VASP, 4 runs (99 to 101 atoms): 301 to 520 s each on 16 vCPUs (AMD EPYC, Intel Xeon).", "r²SCAN optical spectrum in VASP, 4 runs (99 to 101 atoms): 592 to 1,145 s each on 16 vCPUs (AMD EPYC, Intel Xeon)."]}